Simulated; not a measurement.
{"formula": "C10H14N2O8P2Zn2", "space_group": "P2_1/c", "property": "electric field gradients and quadrupole couplings", "method": {"name": "r²SCAN+rVV10", "program": "dft", "known_error": "In our tests on 74 crystals, 83 quadrupole couplings of various elements lay typically 10% from the measured ones, and within 25% four times in five, though small ones can be far off."}, "notes": ["The gradients are for atoms at rest. Vzz is the tensor's principal value of largest size. A coupling is the size of eQVzz/h, for the isotope's tabulated quadrupole moment Q (Stone, IAEA, INDC(NDS)-0833, 2021). A site's number counts its element's sites in the structure's order.", "Our tests had no ²H, and no ¹⁴N in a molecule. Where water or a CH₃, NH₃ or NH₄ group turns, a measured coupling is an average, and can be far smaller.", "The remaining notes are on the crystal's structure and ground state.", "The gap in r²SCAN+rVV10 is typically 20 to 30% too narrow, by our tests."], "caution": "Some of these results are doubtful; see the notes after them.", "values": {"sites": {"N": {"Vzz_1e21_V_per_m2": -6.25, "asymmetry": 0.15, "Vzz_axis": "at 59° to its shortest bond (to C)", "isotope": "14N", "quadrupole_coupling_size_MHz": 3.09, "highest_NQR_line_MHz": 2.43}, "H1": {"Vzz_1e21_V_per_m2": 2.73, "asymmetry": 0.08, "isotope": "2H", "quadrupole_coupling_size_MHz": 0.189, "highest_NQR_line_MHz": 0.145}, "H2": {"Vzz_1e21_V_per_m2": 2.78, "asymmetry": 0.09, "isotope": "2H", "quadrupole_coupling_size_MHz": 0.192, "highest_NQR_line_MHz": 0.148}, "H3": {"Vzz_1e21_V_per_m2": 2.76, "asymmetry": 0.09, "isotope": "2H", "quadrupole_coupling_size_MHz": 0.191, "highest_NQR_line_MHz": 0.147}, "H4": {"Vzz_1e21_V_per_m2": 1.71, "asymmetry": 0.01, "isotope": "2H", "quadrupole_coupling_size_MHz": 0.118, "highest_NQR_line_MHz": 0.089}, "H5": {"Vzz_1e21_V_per_m2": 2.54, "asymmetry": 0.09, "isotope": "2H", "quadrupole_coupling_size_MHz": 0.176, "highest_NQR_line_MHz": 0.136}, "H6": {"Vzz_1e21_V_per_m2": 3.77, "asymmetry": 0.11, "isotope": "2H", "quadrupole_coupling_size_MHz": 0.261, "highest_NQR_line_MHz": 0.203}, "H7": {"Vzz_1e21_V_per_m2": 3.95, "asymmetry": 0.11, "isotope": "2H", "quadrupole_coupling_size_MHz": 0.273, "highest_NQR_line_MHz": 0.212}, "Zn": {"Vzz_1e21_V_per_m2": -1.19, "asymmetry": 0.87, "isotope": "67Zn", "quadrupole_coupling_size_MHz": 3.52, "highest_NQR_line_MHz": 0.95}, "C1": {"Vzz_1e21_V_per_m2": 3.11, "asymmetry": 0.17}, "C2": {"Vzz_1e21_V_per_m2": 3.44, "asymmetry": 0.36}, "C3": {"Vzz_1e21_V_per_m2": 3.04, "asymmetry": 0.85}, "C4": {"Vzz_1e21_V_per_m2": 3.24, "asymmetry": 0.17}, "C5": {"Vzz_1e21_V_per_m2": 3.45, "asymmetry": 0.89}, "P": {"Vzz_1e21_V_per_m2": -1.08, "asymmetry": 0.34}, "O1": {"Vzz_1e21_V_per_m2": 7.85, "asymmetry": 0.75, "isotope": "17O", "quadrupole_coupling_size_MHz": 4.86, "highest_NQR_line_MHz": 1.34}, "O2": {"Vzz_1e21_V_per_m2": 8.72, "asymmetry": 0.39, "isotope": "17O", "quadrupole_coupling_size_MHz": 5.4, "highest_NQR_line_MHz": 1.57}, "O3": {"Vzz_1e21_V_per_m2": -14.2, "asymmetry": 0.79, "isotope": "17O", "quadrupole_coupling_size_MHz": 8.81, "highest_NQR_line_MHz": 2.41}, "O4": {"Vzz_1e21_V_per_m2": 8.61, "asymmetry": 0.3, "isotope": "17O", "quadrupole_coupling_size_MHz": 5.33, "highest_NQR_line_MHz": 1.57}}}, "structure": {"cell": {"a": 11.209, "b": 5.072, "c": 16.4, "beta": 123.74}, "sites": [["N", "4e", 0.1903, 0.2025, 0.2478], ["H", "4e", 0.0542, 0.2454, 0.901], ["H", "4e", 0.0893, 0.5985, 0.7713], ["H", "4e", 0.1579, 0.1409, 0.5385], ["H", "4e", 0.2618, 0.6719, 0.5315], ["H", "4e", 0.2835, 0.0086, 0.7112], ["H", "4e", 0.4763, 0.5721, 0.7405], ["H", "4e", 0.4717, 0.6388, 0.8285], ["Zn", "4e", 0.3275, 0.2209, 0.8915], ["C", "4e", 0.0201, 0.5832, 0.6197], ["C", "4e", 0.0388, 0.0435, 0.0517], ["C", "4e", 0.0979, 0.0002, 0.2161], ["C", "4e", 0.1348, 0.255, 0.0857], ["C", "4e", 0.2077, 0.1713, 0.6832], ["P", "4e", 0.339, 0.6984, 0.9991], ["O", "4e", 0.2677, 0.072, 0.4623], ["O", "4e", 0.3251, 0.6459, 0.4148], ["O", "4e", 0.4587, 0.7199, 0.7705], ["O", "4e", 0.4926, 0.6749, 0.0885]], "relaxed_in": "r²SCAN+rVV10", "starting_structure": "a measured one from the Crystallography Open Database"}, "ground_state": {"method": "r²SCAN+rVV10", "program": "dft", "energy_above_hull_meV_per_atom": 185, "magnetic_order": "none"}, "notes_on_the_results": {"notes": ["By Löwdin's projections, N's p orbital along the axis of Vzz holds 1.59 electrons, and the two across it 1.21 each on average. These counts move charge from anions to cations, so they compare only between sites with like neighbours, and to about 0.03 electron. In our tests such counts followed large changes of a gradient, but not always those of about 10%.", "Where the asymmetry is near 1, Vzz's sign and axis say little."]}, "run_times": {"this_property": ["r²SCAN+rVV10 single point with electric field gradients (76 atoms, 60 k-points): 42 s on 16 vCPUs (Intel Xeon).", "r²SCAN+rVV10 single point (76 atoms, 60 k-points): 62 s on 16 vCPUs (Intel Xeon).", "Together these used 28 vCPU-minutes."]}}